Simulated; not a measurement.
{"formula": "Bi2Te2S", "space_group": "R-3m", "property": "point defect", "of": {"defect": "N on Te's site"}, "method": {"name": "r²SCAN+rVV10 supercell at one k-point, searched from several starting structures in PBEsol, corrected for its size, and set against HSE06's band edges", "program": "VASP 6.6.1, with our DFT code for the band edges and the permittivity, and pydefect 0.10.1 for the correction", "known_error": "Twenty-four acceptors' levels were 0.26 eV from measured ones on average, and mostly too deep; formation energies were 0.5 eV off for Schottky and Frenkel pairs, nearly all in halides, and a like calculation of neutral oxygen vacancies was 0.8 eV off."}, "notes": ["Charges from +1 to −1 were calculated, in a supercell of 50 atoms whose images lie 11.3 Å apart. There, at one mean-value k-point, away from Γ, VASP relaxed seven defect structures with PBEsol, and then, with r²SCAN+rVV10, the best at each charge that the defect held. A relaxation stops, often at its first step in the second functional, once it is predicted to gain under 4 meV more in the first or 8 meV in the second, and that gain is counted. One that runs out of steps may have up to 50 meV left. The size correction (after Kumagai and Oba) uses a static permittivity of 16 to 84 by axis.", "N₂ is taken as no richer than at 1000 K and 1 bar, and all else is at 0 K.", "Only the nearest neighbours are listed, so longer bonds may be left out.", "The remaining notes are on the crystal's structure and ground state.", "The ground state's two gaps alone don't show whether spin–orbit coupling has inverted the bands.", "Without spin–orbit coupling, the gap in r²SCAN+rVV10 of a compound of Pb, Bi or Po can be far wider than the real one, as it is in PbTe and Bi₂Te₃.", "With spin–orbit coupling a gap in r²SCAN+rVV10 is usually too narrow, unless the bands are inverted, so it needn't be nearer the real one than the gap without."], "caution": "Some of these results are doubtful; see the notes after them.", "values": {"host_band_gap_eV": 0.78, "stable_charges": [0, -1], "transition_levels": [{"charges": "0/-1", "above_valence_band_eV": 0.0, "below_conduction_band_eV": 0.78, "kind": "shallow acceptor"}], "formation_energy_with_fermi_level_at_valence_band_top_eV": {"0": 3.44, "-1": 3.44}, "formation_energy_with_fermi_level_in_mid_gap_eV": 3.05, "growth_for_these_energies": {"favours_the_defect": "most", "chemical_potentials_from_elements_at_0_K_eV": {"N": -1.03, "Te": -0.47}, "in_equilibrium_with": ["elemental Bi", "N₂ gas at 1000 K and 1 bar", "solid Bi₂S₃ from the Materials Project"]}}, "structure": {"cell": {"a": 4.256, "c": 30.538}, "sites": [["Bi", "6c", 0, 0, 0.3901], ["Te", "6c", 0, 0, 0.2185], ["S", "3a", 0, 0, 0]], "relaxed_in": "r²SCAN+rVV10", "starting_structure": "a measured one from the Crystallography Open Database"}, "ground_state": {"method": "r²SCAN+rVV10", "program": "our DFT code", "energy_above_hull_meV_per_atom": 0, "magnetic_order": "none"}, "notes_on_the_results": {"notes": ["Aligned by the mean electrostatic potential, HSE06's valence-band top lies 0.16 eV below r²SCAN+rVV10's, and its conduction-band bottom 0.05 eV above r²SCAN+rVV10's, whose gap is 0.57 eV with the supercell's settings. These values leave out spin–orbit coupling, which narrows the ground state's gap by 0.41 eV. Unless it is said below, a deep level stays put while those edges move, so its depth changes by that edge's shift.", "The level (0/−1) is shallow: no deeper state of its hole was found by a search that began in PBEsol, and a hydrogen-like model with a calculated band mass of 0.27 free-electron masses binds it by under 0.01 eV.", "At a charge of −1, it has 3 Bi at 2.23 Å, where Te had 3 Bi at 3.03 Å, and lies 1.0 Å off the site.", "With the Fermi level at the valence-band top, the formation energy is 4.97 eV at a charge of +1. By these runs that charge is never stable, and in a larger cell the defect may not keep it.", "The remaining notes are on the crystal's structure and ground state.", "Learned potentials relaxed some other structures of this formula and put them higher, and DFT didn't calculate them, so one may still be lower."]}, "run_times": {"this_property": ["Our DFT code, r²SCAN single point, 2 runs (5 atoms): 3 s (64 k-points) and 5 s (338 k-points) on 4 vCPUs (AMD EPYC).", "Our DFT code, r²SCAN single point with band energies, 3 runs (5 atoms): from 3 s (169 k-points, bands at 3 k-points) to 6 s (169 k-points, bands at 88 k-points) on 4 vCPUs, summing to 14 s.", "Our DFT code, HSE06 single point with band energies (5 atoms, 100 k-points, bands at 3 k-points): 28 s on 16 vCPUs (AMD EPYC).", "Our DFT code, r²SCAN DFPT Γ-point phonons, permittivity and Born charges with their ground state (5 atoms, 338 k-points, further k-points of its own for the field's response): 2.3 min on 4 vCPUs (Intel Xeon 6975P-C).", "pydefect, finite-size charge corrections, 7 runs: 2 s each on 4 vCPUs (Intel Xeon), summing to 14 s.", "Its runs, timed or not, include those on the perfect crystal, and any on an element, but not those behind its hull of competing phases."]}}